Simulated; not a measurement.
{"formula": "Cu2GeS3", "space_group": "Cc", "property": "self-trapping of a carrier as a small polaron", "of": {"carrier": "electron"}, "method": {"name": "r²SCAN supercell at one k-point, searched from several distortions in PBEsol, with the carrier's self-interaction avoided by taking its energy from an orbital of the distorted, neutral cell and its forces from a run with a twentieth of it, and corrected for the cell's size", "program": "VASP 6.6.1, with our DFT code for the permittivities, and pydefect 0.10.1 for the correction", "known_error": "In 34 cases in oxides and halides, of which only three were free holes, it agreed with measurement on whether a carrier traps itself."}, "notes": ["A starting distortion around a single atom was calculated for Ge and Cu, and for no other element.", "The remaining notes are on the crystal's structure and ground state.", "r²SCAN puts Cu's and Ag's filled d levels too high, so such a compound's gap is typically 0.6 to 1.1 eV too narrow, and can close."], "values": {"trapping_energy_eV": 0.0}, "structure": {"cell": {"a": 6.423, "b": 11.211, "c": 6.443, "beta": 109.05}, "sites": [["Cu", "4a", 0, 0.0848, 0], ["Cu", "4a", 0.0043, 0.2521, 0.4993], ["Ge", "4a", 0.02, 0.4126, 0.0186], ["S", "4a", 0.3796, 0.0824, 0.1328], ["S", "4a", 0.3807, 0.2471, 0.6259], ["S", "4a", 0.384, 0.4155, 0.1243]], "relaxed_in": "r²SCAN", "starting_structure": "a calculated one from the Materials Project"}, "ground_state": {"method": "r²SCAN", "program": "our DFT code", "energy_above_hull_meV_per_atom": 9, "magnetic_order": "none"}, "notes_on_the_results": {"notes": ["The supercell has 48 atoms, and its images lie 9.8 Å apart. In that cell, at one mean-value k-point, away from Γ, VASP relaxed four starting distortions with PBEsol, in which none bound the electron, and then the likeliest that hadn't stayed localised with r²SCAN. In r²SCAN, at that k-point, the undistorted cell's lowest empty orbital is 51% on S, 30% on Ge and 19% on Cu, counting only what lies within spheres about the atoms, which would miss much of it if it is s-like. The electron's level is the energy of the lowest empty orbital of the distorted, neutral cell.", "A localised electron is only metastable, and costs 0.33 eV more than a free one at the conduction-band bottom. So the trapping energy is given as 0. Its level lies 0.04 eV below that edge, and the distortion costs 0.37 eV.", "20% of its orbital is on one Ge, with 38% in all on four S nearby. The Ge's 4 bonds to S, of 2.22 to 2.36 Å, lengthen by between 0.07 and 0.22 Å.", "These energies already include pydefect's correction for the cell's small size, mostly for the ions' polarisation beyond it. It lowers the electron's energy by 0.03 eV and deepens its level by 0.07 eV, but those parts depend on the supercell, and only the totals belong to the crystal. The correction uses a high-frequency permittivity of 9.5 to 10.0 by axis, and a static permittivity of 10.9 to 13.5 by axis, from our DFT code's perturbation theory with r²SCAN. That functional gives this crystal a direct gap of only 0.43 eV, so the permittivity is a rough one, from a coarse k-mesh that avoids the points of high symmetry."]}, "run_times": {"this_property": ["Our DFT code, r²SCAN single point (12 atoms, 36 k-points): 11 s on 4 vCPUs (AMD EPYC).", "Our DFT code, r²SCAN DFPT permittivity and Born charges with their ground state (12 atoms, 36 k-points): 2.9 min on 16 vCPUs (AMD EPYC).", "Our DFT code, r²SCAN DFPT Γ-point phonons with their ground state (12 atoms, 36 k-points): 16 min on 16 vCPUs (AMD EPYC).", "pydefect, finite-size charge corrections, 2 runs: 3 to 4 s each on 4 vCPUs (AMD EPYC)."]}}